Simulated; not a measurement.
{"formula": "Ni2Sn2Sb", "space_group": "P2_1/m", "property": "plasma frequency and Fermi velocity", "method": {"name": "r²SCAN", "program": "The DFT code and BoltzTraP2 26.3.1", "known_error": "In our tests on 28 metals, its plasma frequencies missed the measured ones by 13% in the median and were mostly too high, most of all in the magnets Fe and FeSn, at 1.7 and 2.6 times the measured."}, "notes": ["BoltzTraP2 interpolated the bands from 2277 irreducible k-points. The sums over the Fermi surface are at 300 K, without spin–orbit coupling. The plasma frequency is Drude's, unscreened. All electrons are taken to have one mean free path λ, which isn't calculated. Correlations that make electrons heavier are left out.", "The remaining notes are on the crystal's structure and ground state.", "r²SCAN puts grey tin, the reference for Sn, about 0.1 eV per atom too far below white tin, the metal (against the real difference in Mehl et al., arXiv:2010.07168). So a metal's formation energy can be about 0.1 eV too high for each Sn atom, as our fit to measured intermetallics also finds, with a wide scatter. That changes its energy above the hull only where elemental Sn is a competing phase."], "values": {"plasma_frequency_eV": 4.48, "rms_fermi_velocity_1e5_m_per_s": 5.91, "resistivity_times_mean_free_path_1e-16_ohm_m2": 15.5, "lowest_plasma_frequency_eV": 3.72, "highest_plasma_frequency_eV": 5.34, "resistivity_times_mean_free_path_along_best_axis_1e-16_ohm_m2": 11.4, "resistivity_times_mean_free_path_along_worst_axis_1e-16_ohm_m2": 21.0}, "structure": {"cell": {"a": 5.193, "b": 4.002, "c": 9.104, "beta": 95.61}, "sites": [["Ni", "2e", 0.146, 0.25, 0.4682], ["Ni", "2e", 0.2715, 0.25, 0.1642], ["Sn", "2e", 0.6105, 0.25, 0.3886], ["Sn", "2e", 0.731, 0.25, 0.0406], ["Sb", "2e", 0.958, 0.25, 0.7238]], "relaxed_in": "r²SCAN", "starting_structure": "a calculated one from the Alexandria database"}, "ground_state": {"method": "r²SCAN", "program": "dft", "energy_above_hull_meV_per_atom": 145, "magnetic_order": "none"}, "notes_on_the_results": {"notes": ["The plasma frequency is 5.34 eV along b, 4.22 at 13° from c and 3.72 at 13° from the normal to the bc plane, with a root mean square of 4.48. On their own k-mesh, these sums have 0.41 states per eV and atom at the Fermi level.", "The resistivity times λ is 11.4 × 10⁻¹⁶ Ω m² along b, 17.1 at 12° from c and 21.0 at 12° from the normal to the bc plane, with a harmonic mean of 15.5."]}, "run_times": {"this_property": ["r²SCAN single point with band energies, 8 runs (10 atoms, 252 k-points): from 7 s (bands at 116 k-points) to 56 s (bands at 1,138 k-points) on 16 vCPUs, summing to 3.9 min.", "BoltzTraP2, band interpolation and Boltzmann transport, 4 runs (10 atoms, 8 bands): from 4 s (116 irreducible k-points) to 29 s (2,277 irreducible k-points) on 4 vCPUs (AMD EPYC), summing to 47 s.", "Together these used 66 vCPU-minutes."]}}